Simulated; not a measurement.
{"formula": "PdSe2O5", "space_group": "C2/c", "property": "relaxed structure and formation energy", "method": {"name": "r²SCAN+rVV10", "program": "dft", "known_error": "On crystals of molecules or chains in our tests, it missed measured formation enthalpies by 0.07 eV per atom and volumes by 3% on average. Its competing phases and elements may have used any of our builds. Put on one zero, their energies agreed within 0.13 meV per atom in nine of ten, but about one magnetic run in fifty ended in another state."}, "notes": ["A learned potential took the relaxation's first steps, and DFT finished it. No distortion of lower symmetry was looked for, except any that an order of spins or orbitals brings, so the crystal may be unstable against one.", "The hull is built from a list of measured and predicted phases of these elements, in the same method. Most of those were relaxed by a learned potential and then loosely by DFT, which in a few left the potential's cell as it was.", "In our tests the cohesive energies of 22 transition metals missed by 0.4 eV per atom on average, and a compound carries its elements' errors in proportion.", "A label such as O1 counts that element's sites, in the structure's order.", "Our list of phases has no other structure of this formula, so none was compared.", "In our tests on compounds of Rh, Ir, Pd, Pt or Au with oxygen or a halogen, the gap in r²SCAN+rVV10 was typically 30 to 50% narrower than HSE06's, which may itself be too wide."], "values": {"formation_energy_eV_per_atom": -0.73, "energy_above_hull_meV_per_atom": 0, "cohesive_energy_eV_per_atom": 3.74, "band_gap_eV": 1.24, "gap_is_direct": true, "least_direct_gap_eV": 1.24, "density_g_per_cm3": 4.98, "volume_Å3_per_atom": 14.34, "magnetic_order": "none", "dimensions_of_bonding": 1, "is_polar": false, "nearest_neighbours_Å": {"Se–O": 1.68, "Pd–O": 2.02}, "neighbours": {"Pd": "4 O (2 at 2.02 and 2 at 2.03 Å) [PdO₄ square, angles 84 to 96°]", "Se": "3 O (1 at 1.68, 1 at 1.70 and 1 at 1.80 Å) [SeO₃ trigonal pyramid]", "O1": "2 Se at 1.80 Å (129° apart)", "O2": "1 Se at 1.68 Å and 1 Pd at 2.02 Å (Se–O–Pd 127°)", "O3": "1 Se at 1.70 Å and 1 Pd at 2.03 Å (Se–O–Pd 127°)"}, "shortest_distances_of_other_pairs_Å": {"Pd–Pd": 3.53}, "lowest_mixture_of_other_formulas": [{"formula": "PdSeO3", "space_group": "P2_1/m", "share_of_atoms": 0.625, "formation_energy_eV_per_atom": -0.701, "structure_is_from": "the Materials Project"}, {"formula": "SeO2", "space_group": "P4_2/mbc", "share_of_atoms": 0.375, "formation_energy_eV_per_atom": -0.753, "structure_is_from": "the Materials Project"}], "energy_above_that_mixture_meV_per_atom": -9}, "measured": ["Measured at 193 K: a = 12.198 Å, b = 5.550 Å, c = 7.200 Å and β = 107.90° (Ling and Albrecht-Schmitt, Inorganic Chemistry, 2007; COD 4333284). The relaxed volume is 1.1% smaller. In the measured cell, the relaxed fractional coordinates put every atom within 0.04 Å of its measured place.", "Measured: volume 14.49 Å³/atom (193 K, diffraction)."], "structure": {"cell": {"a": 12.172, "b": 5.598, "c": 7.065, "beta": 107.59}, "sites": [["Pd", "4a", 0, 0, 0], ["Se", "8f", 0.1397, 0.4115, 0.3208], ["O", "4e", 0, 0.5509, 0.25], ["O", "8f", 0.1296, 0.2299, 0.1266], ["O", "8f", 0.1292, 0.2314, 0.5076]], "relaxed_in": "r²SCAN+rVV10", "before_relaxation": {"source": "a measured one from the Crystallography Open Database", "space_group": "C2/c", "cell": {"a": 12.198, "b": 5.55, "c": 7.2, "beta": 107.9}, "sites": [["Pd", "4a", 0, 0, 0], ["Se", "8f", 0.1386, 0.4108, 0.3207], ["O", "4e", 0, 0.5516, 0.25], ["O", "8f", 0.129, 0.2288, 0.1313], ["O", "8f", 0.1286, 0.23, 0.5029]]}}, "notes_on_the_results": {"notes": ["Through its 4 O, Pd shares corners with 4 Se. Through its 3 O, Se shares corners with 2 Pd and 1 Se (Se–O–Se 129°).", "The strongest bonds, judged by their lengths, form chains, and the shortest contact between those is Se–O at 2.82 Å.", "The formation energy is relative to fcc Pd (ferromagnetic in r²SCAN+rVV10, unlike the real metal; the moments lower that metal by about 10 meV per Pd atom), trigonal Se and O₂ molecules.", "No moments survive from a start with parallel spins.", "The band gap is direct, at a point near k = (0.09, 0.49, 0). The valence bands are as high at the zone-boundary point k = (0.5, 0.5, 0), to within 0.01 eV. Here k is in the reciprocal axes of the conventional cell."]}, "run_times": {"relaxation_and_ground_state": ["r²SCAN+rVV10 single point (16 atoms, 48 k-points, spin-polarised): 8 s on 16 vCPUs (AMD EPYC).", "r²SCAN+rVV10 relaxation, 2 runs (16 atoms): 9 s (200 k-points, 2 steps) and 15 s (48 k-points, 9 steps) on 16 vCPUs (AMD EPYC).", "r²SCAN+rVV10 single point with band energies, 2 runs (16 atoms, 48 k-points): 7 s (bands at 26 k-points) and 10 s (bands at 88 k-points) on 16 vCPUs (AMD EPYC).", "Together these used 13 vCPU-minutes."]}}